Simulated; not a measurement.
{"formula": "Pd14AgBi", "space_group": "P4/mmm", "property": "Bader charges", "method": {"name": "r²SCAN, with Bader's analysis of the density", "program": "our DFT code", "known_error": "In our tests on over 100 crystals, our DFT code's and VASP's mean charges of an element differed by 0.01 e in the median, and by about 0.3 e at most, in perchlorates, where our DFT code's match a calculation with all the electrons."}, "notes": ["Sites are numbered by element in the order of the structure's list, and are given only where an element's atoms differ by 0.05 e or more.", "A Bader charge is not an oxidation state: in a salt it's usually smaller, and in an alloy it also counts how the atoms share the space.", "Our own script averages the atoms' charges, and gives any maximum of the density on a bond between two like atoms of a non-metal or metalloid to those atoms.", "Electrons between the atoms, as in an electride, count as an atom's unless the density has a maximum there.", "The values leave out spin–orbit coupling."], "structure": {"cell": {"a": 5.609, "c": 7.916}, "sites": [["Pd", "1a", 0, 0, 0], ["Pd", "1c", 0.5, 0.5, 0], ["Pd", "2e", 0, 0.5, 0.5], ["Pd", "2f", 0, 0.5, 0], ["Pd", "8r", 0.2485, 0.2485, 0.2447], ["Ag", "1b", 0, 0, 0.5], ["Bi", "1d", 0.5, 0.5, 0.5]], "relaxed_in": "r²SCAN", "starting_structure": "a calculated one from the Alexandria database"}, "values": {"mean_charges_e": {"Pd": -0.06, "Ag": 0.15, "Bi": 0.75}, "charges_of_unlike_sites_e": {"Pd1": -0.03, "Pd2": -0.01, "Pd3": -0.13, "Pd4": -0.02, "Pd5": -0.07}, "mean_basin_volumes_Å3": {"Pd": 15.5, "Ag": 15.1, "Bi": 17.4}}, "ground_state": {"method": "r²SCAN", "program": "our DFT code", "energy_above_hull_meV_per_atom": 9, "magnetic_order": "none"}, "run_times": {"this_property": ["Our DFT code, r²SCAN single point with Bader charges (16 atoms, 864 k-points): 31 s on 16 vCPUs (Intel Xeon)."]}}